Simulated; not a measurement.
{"formula": "BeSnN2", "space_group": "Pna2_1", "property": "Mössbauer parameters", "of": {"nucleus": "119Sn"}, "method": {"name": "r²SCAN", "program": "dft", "known_error": "In our tests its isomer shifts missed 27 measured ones by 0.12 mm/s on average, and its splittings were typically a quarter off, and too large for tin(II)."}, "notes": ["The parameters are for atoms at rest. Velocities are for the γ ray of 23.87 keV. The splitting has the sign of eQVzz, for the excited level's tabulated quadrupole moment Q of −132 mb (Stone, IAEA, INDC(NDS)-0833, 2021).", "The isomer shift is against CaSnO₃ or SnO₂, from the density at the nucleus by a straight line that is fitted to the measured shifts of 27 sites. How well it ranks similar crystals hasn't been tested.", "Spin–orbit coupling is left out, which can move the gradients at and beside Sn. In our tests it moved some heavy elements' by next to nothing, and Bi's in Bi₂Se₃ by over half.", "The remaining notes are on the crystal's structure and ground state.", "The gap in r²SCAN is typically 20 to 30% too narrow, by our tests."], "structure": {"cell": {"a": 5.502, "b": 6.236, "c": 5.101}, "sites": [["Be", "4a", 0.0747, 0.1244, 0], ["Sn", "4a", 0.1036, 0.6223, 0.0032], ["N", "4a", 0.0527, 0.1014, 0.6532], ["N", "4a", 0.1032, 0.6472, 0.5959]], "relaxed_in": "r²SCAN", "starting_structure": "a guess, made by putting other elements into another crystal's structure, and relaxing or resizing it with learned potentials"}, "values": {"sites": {"Sn": {"isomer_shift_mm_per_s": 1.02, "quadrupole_splitting_mm_per_s": 0.41, "Vzz_1e21_V_per_m2": -4.8, "asymmetry": 0.47, "Vzz_axis": "towards a neighbouring N"}}}, "ground_state": {"method": "r²SCAN", "program": "dft", "energy_above_hull_meV_per_atom": 57, "magnetic_order": "none"}, "notes_on_the_results": {"notes": ["By Löwdin's projections, Sn's valence shell holds 0.94 s and 1.65 p electrons, of which the p orbital along the axis of Vzz holds 0.57 electrons, and the two across it 0.54 each on average. These counts move charge from anions to cations, so they compare only between sites with like neighbours, and to about 0.03 electron. In our tests an imbalance of under 0.2 electron followed the gradient poorly. In a few test crystals an s electron was worth about +3.6 mm/s of shift, and a p electron −0.4."]}, "run_times": {"this_property": ["r²SCAN single point with electric field gradients (16 atoms, 240 k-points): 15 s on 4 vCPUs (AMD EPYC).", "r²SCAN single point (16 atoms, 240 k-points): 22 s on 4 vCPUs (AMD EPYC).", "Together these used 2.5 vCPU-minutes."]}}